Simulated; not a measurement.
{"formula": "LaMg16Al12", "space_group": "R3m", "property": "Bader charges", "method": {"name": "r²SCAN, with Bader's analysis of the density", "program": "our DFT code", "known_error": "In our tests on over 100 crystals, our DFT code's and VASP's mean charges of an element differed by 0.01 e in the median, and by about 0.3 e at most, in perchlorates, where our DFT code's match a calculation with all the electrons."}, "notes": ["Sites are numbered by element in the order of the structure's list, and are given only where an element's atoms differ by 0.05 e or more.", "A Bader charge is not an oxidation state: in a salt it's usually smaller, and in an alloy it also counts how the atoms share the space.", "Our own script averages the atoms' charges, and gives any maximum of the density on a bond between two like atoms of a non-metal or metalloid to those atoms.", "Electrons between the atoms, as in an electride, count as an atom's unless the density has a maximum there."], "caution": "The crystal's structure or ground state is in some doubt; see the notes after the results.", "values": {"mean_charges_e": {"La": 0.82, "Mg": 1.34, "Al": -1.86}, "charges_of_unlike_sites_e": {"Mg1": 1.47, "Mg2": 1.38, "Mg3": 1.32, "Mg4": 1.35, "Mg5": 1.31, "Al1": -1.86, "Al2": -1.93, "Al3": -1.81}, "mean_basin_volumes_Å3": {"La": 24.8, "Mg": 8.6, "Al": 35.4}}, "structure": {"cell": {"a": 15.052, "c": 8.977}, "sites": [["La", "3a", 0, 0, 0.0008], ["Mg", "3a", 0, 0, 0.3797], ["Mg", "9b", 0.1337, 0.8663, 0.9242], ["Mg", "9b", 0.2186, 0.7814, 0.1567], ["Mg", "9b", 0.2222, 0.7778, 0.5381], ["Mg", "18c", 0.0062, 0.3072, 0.6799], ["Al", "9b", 0.0615, 0.9385, 0.6814], ["Al", "9b", 0.1207, 0.8793, 0.4405], ["Al", "18c", 0.1506, 0.4817, 0.8584]], "relaxed_in": "r²SCAN", "starting_structure": "a calculated one from the Alexandria database"}, "ground_state": {"method": "r²SCAN", "program": "our DFT code", "energy_above_hull_meV_per_atom": 18, "magnetic_order": "none"}, "notes_on_the_results": {"notes": ["The remaining notes are on the crystal's structure and ground state.", "Another structure of this formula, one from the Materials Project in space group I-43m, lies 6 meV per atom below the crystal."]}, "run_times": {"this_property": ["Our DFT code, r²SCAN single point with Bader charges (29 atoms, 175 k-points): 47 s on 16 vCPUs (Intel Xeon)."]}}